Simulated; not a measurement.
{"formula": "Gd5Ir2", "space_group": "C2/c", "property": "Mössbauer parameters", "of": {"nucleus": "155Gd"}, "method": {"name": "r²SCAN", "program": "dft", "known_error": "In our tests its isomer shifts missed 17 measured ones by 0.02 mm/s on average, of a range of 0.7."}, "notes": ["The parameters are for atoms at rest. Velocities are for the γ ray of 86.5 keV. The coupling is eQVzz, for the ground level's tabulated quadrupole moment Q of +1270 mb (Stone, IAEA, INDC(NDS)-0833, 2021). A site's number counts its element's sites in the structure's order.", "The isomer shift is against a source in SmPd₃, from the density at the nucleus by a straight line that is fitted to the measured shifts of 17 sites. Thirteen of those sites are in closely related silicides, and none is in an oxide. In our tests on three metals, Vzz was 0.4 to 1.6 times the measured one.", "Spin–orbit coupling is left out, which can move the gradients at and beside Gd and Ir. In our tests it moved some heavy elements' by next to nothing, and Bi's in Bi₂Se₃ by over half.", "The gradients are those of the magnetic state, whose order, uneven filling of the orbitals or slight distortion can give a site a gradient or an asymmetry that the structure's symmetry forbids.", "The remaining notes are on the crystal's structure and ground state.", "r²SCAN can choose the wrong magnetic order in a metal."], "caution": "The crystal's structure or ground state is in some doubt; see the notes after the results.", "structure": {"cell": {"a": 16.251, "b": 6.543, "c": 7.175, "beta": 97.27}, "sites": [["Gd", "4e", 0, 0.0699, 0.25], ["Gd", "8f", 0.0931, 0.3896, 0.9184], ["Gd", "8f", 0.2167, 0.0703, 0.315], ["Ir", "8f", 0.1129, 0.2119, 0.575]], "relaxed_in": "r²SCAN", "starting_structure": "a calculated one from the Open Quantum Materials Database"}, "values": {"sites": {"Gd1": {"isomer_shift_mm_per_s": 0.03, "quadrupole_coupling_mm_per_s": -2.48, "Vzz_1e21_V_per_m2": -5.63, "asymmetry": 0.17, "Vzz_axis": "at 26° to its shortest bond (to Ir)"}, "Gd2": {"isomer_shift_mm_per_s": 0.08, "quadrupole_coupling_mm_per_s": -5.18, "Vzz_1e21_V_per_m2": -11.8, "asymmetry": 0.21, "Vzz_axis": "at 26° to its shortest bond (to Ir)"}, "Gd3": {"isomer_shift_mm_per_s": 0.05, "quadrupole_coupling_mm_per_s": -5.75, "Vzz_1e21_V_per_m2": -13.1, "asymmetry": 0.79, "Vzz_axis": "towards a neighbouring Ir"}}, "mean_isomer_shift_mm_per_s": 0.06}, "ground_state": {"method": "r²SCAN", "program": "dft", "energy_above_hull_meV_per_atom": 0, "magnetic_order": "antiferromagnetic", "kind_of_order_is_decided_in_this_method": false}, "notes_on_the_results": {"notes": ["No hyperfine field is given, since in our tests at Eu and Gd its contact part was 3 to 8 times the whole measured field.", "The remaining notes are on the crystal's structure and ground state.", "The magnetic order is undecided, since the lowest states are too close to rank with confidence."]}, "run_times": {"this_property": ["r²SCAN single point with electric field gradients, 2 runs (28 atoms, spin-polarised): 1.9 min (80 k-points) and 2.5 min (144 k-points) on 16 vCPUs (AMD EPYC)."]}}